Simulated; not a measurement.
{"material": "amorphous Si₄₂Al₂₃Zr₂₃Sr₁₂ oxynitride with 44% N", "nominal_atomic_percent": {"Al": 9.4, "N": 26.02, "O": 33.11, "Si": 17.17, "Sr": 4.9, "Zr": 9.4}, "how_its_cells_were_made": "The learned potential PET-MAD-S 1.6 cooled 6 melts of about 101 atoms (starting temperature 3900 to 4200 K) at 86 to 91 K/ps, with its pressure corrected to DFT's, to 45% of their starting temperature, and then to 300 K in a few ps. VASP, in r²SCAN+rVV10 without spin, then relaxed each glass's atoms and volume at 0 K. Springs kept the hot anions from pairing. So fast a quench leaves more disorder than a real glass has, and the composition may really crystallise or unmix.", "cell": "Number 4 of 6. One cell's values scatter about the glass's.", "atoms_in_the_cell": {"Al": 9, "N": 27, "O": 34, "Si": 18, "Sr": 5, "Zr": 10}, "structure": {"method": "A learned potential's quench, last relaxed in r²SCAN+rVV10 by our DFT code.", "cubic_cell_side_angstrom": 10.945, "positions_angstrom": {"Al": [[3.24, 0.27, 3.44], [1.44, 8.28, 10.61], [3.44, 3.82, 4.84], [10.05, 8.36, 5.52], [7.14, 8.98, 10.22], [4.62, 4.53, 10.39], [9.14, 5.52, 6.93], [5.37, 1.48, 0.37], [4.42, 1.5, 6.42]], "N": [[1.75, 1.3, 3.41], [9.85, 10.44, 5.14], [0.54, 4.96, 10.65], [4.81, 9.72, 7.63], [7.2, 10.43, 9.1], [8.96, 3.72, 9.82], [3.71, 0.61, 1.55], [6.11, 7.66, 6.4], [4.41, 0.49, 4.83], [4.06, 3.49, 3.18], [0.6, 8.58, 4.41], [0.98, 3.3, 8.33], [9.57, 6.15, 8.66], [2.44, 9.64, 2.8], [5.74, 7.97, 9.63], [0.46, 1.2, 6.94], [10.27, 2.09, 4.48], [3.48, 8.18, 4.91], [2.38, 6.58, 3.26], [7.32, 2.02, 5.09], [3.14, 4.77, 9.32], [1.75, 3.31, 5.43], [8.48, 8.36, 4.42], [4.77, 6.03, 0.57], [8.84, 1.07, 7.12], [5.92, 1.25, 7.43], [4.68, 3.19, 0.69]], "O": [[9.52, 3.82, 6.65], [4.78, 0.53, 9.88], [1.16, 3.71, 2.75], [0.76, 7.56, 1.07], [9.95, 6.62, 5.89], [2.97, 7.45, 10.04], [7.3, 4.4, 0.91], [9.67, 8.72, 7.4], [8.83, 8.52, 9.86], [10.08, 0.91, 9.65], [3.02, 1.8, 7.39], [3.65, 5.45, 5.44], [1.54, 6.54, 7.92], [6.17, 4.29, 9.45], [7.17, 9.41, 1.01], [9.16, 5.93, 0.46], [1.98, 2.71, 10.77], [4.29, 8.8, 0.91], [10.13, 5.88, 2.7], [6.72, 3.79, 3.48], [5.85, 9.37, 3.43], [9.09, 3.67, 2.51], [7.03, 2.04, 10.71], [4.78, 3.05, 5.67], [10.4, 10.46, 1.84], [4.2, 6.8, 7.91], [7.68, 5.25, 5.79], [2.1, 9.86, 0.04], [6.2, 0.82, 1.97], [7.17, 10.42, 5.72], [0.31, 8.52, 9.35], [5.25, 6.37, 3.65], [7.59, 6.09, 2.69], [8.03, 10.7, 3.14]], "Si": [[1.65, 3.99, 9.75], [5.3, 8.07, 7.92], [3.78, 6.62, 4.29], [8.67, 5.14, 1.88], [9.91, 7.8, 8.78], [4.55, 7.54, 10.82], [7.26, 1.03, 6.43], [5.65, 10.94, 8.58], [2.12, 8.25, 3.79], [8.31, 10.0, 4.59], [0.91, 2.64, 4.04], [2.86, 6.35, 8.72], [7.34, 3.6, 10.39], [6.67, 10.22, 2.33], [1.59, 2.46, 6.94], [9.85, 5.2, 10.1], [10.13, 1.0, 5.87], [3.17, 9.95, 1.26]], "Sr": [[9.12, 1.5, 1.12], [5.57, 4.85, 7.13], [9.39, 8.18, 1.82], [2.05, 0.65, 9.34], [1.18, 5.89, 5.76]], "Zr": [[9.96, 2.58, 8.33], [9.12, 10.47, 8.6], [0.9, 5.72, 1.84], [5.67, 2.14, 3.78], [2.86, 2.55, 1.69], [5.54, 4.86, 2.1], [8.54, 3.51, 4.58], [7.1, 6.91, 4.7], [0.38, 10.56, 3.47], [5.04, 9.44, 5.45]]}}, "density": {"method": "The volume that VASP's r²SCAN+rVV10 gave after the learned potential's quench.", "known_error": "It was 4% from the measured density (root mean square) in 45 oxide glasses and dense films.", "g_per_cm3": 3.83}, "thermal_conductivity": {"method": "Calculated by the harmonic theory of Allen and Feldman, in r²SCAN+rVV10 without spin, by our plane-wave PAW DFT code. That relaxed the cell's atoms again at its volume, to 0.003 eV/Å, and found its force constants by perturbation theory, at 500 eV and Γ. They were interpolated to 4×4×4 wavevectors, with the long-ranged forces of the Born charges. A mode's diffusivity sums its couplings to the others by the heat flux, and we gave that sum's delta function a Gaussian's standard deviation of 1.4 meV, which is four spacings of the lower half of the modes. The modes have Bose–Einstein statistics, and the structure is frozen at every temperature. Anharmonicity, the long free paths of sound waves, any electrons' heat and a film's interfaces are left out.", "known_error": "It usually reads low, and it failed its check on films. For about 55 bulk oxide glasses at room temperature, it gave a median 0.8 of the measured value, and 0.65 to 1.1 for eight in ten. About a quarter of those were measured as diffusivities, which we multiplied by our own heat capacities. For 19 oxide and nitride films the median was 0.8 too, but that range was 0.5 to 1.6, and it predicted the changes between one laboratory's films no better than assuming none. In–Zn and In–Ga–Zn oxides read 0.45 to 0.75, and no oxide of Hf or Zr could be checked. Other temperatures are nearly unchecked, and the cold values can be much lower still, as Si₃N₄'s was at 100 K.", "at_300_k_w_per_m_k": 0.85, "along_x_y_and_z_at_300_k_w_per_m_k": [0.876, 0.865, 0.808], "by_temperature_w_per_m_k": {"100 K": 0.386, "150 K": 0.56, "200 K": 0.687, "250 K": 0.78, "300 K": 0.85, "400 K": 0.943, "500 K": 0.999, "600 K": 1.03}}, "dielectric_response": {"method": "Perturbation theory in r²SCAN+rVV10 by our DFT code, on a shifted 2×2×2 mesh, with the ions' part from the harmonic modes at Γ. One soft mode can dominate that part in a cell.", "known_error": "These weren't themselves checked against measurements. In 356 oxide cells both constants were a median 2% above those of a method in VASP, whose static constant erred by about 25% against measured oxides. That one was 1.6 to 1.8 times too high for five of nine films with much La or Zr, and only 0.4 to 0.6 of the four highest measured constants, those of Nb₂O₅, SrTa₂O₆, LaLuO₃ and a bismuth borate.", "electronic_dielectric_constant": 3.9, "static_dielectric_constant": 11.8, "mean_born_charges_e": {"Al": 2.71, "N": -2.57, "O": -2.13, "Si": 3.3, "Sr": 2.63, "Zr": 4.48}}, "run_times": ["r²SCAN+rVV10 relaxation, perturbation theory with a field and Allen–Feldman sums in our DFT code (103 atoms): 424 s on 16 vCPUs (AMD EPYC)."]}